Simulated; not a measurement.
{"formula": "YMg3Au4", "space_group": "P4/mmm", "property": "plasma frequency and Fermi velocity", "method": {"name": "r²SCAN", "program": "The DFT code and BoltzTraP2 26.3.1", "known_error": "In our tests on 28 metals, its plasma frequencies missed the measured ones by 13% in the median and were mostly too high, most of all in the magnets Fe and FeSn, at 1.7 and 2.6 times the measured."}, "notes": ["BoltzTraP2 interpolated the bands from 840 irreducible k-points. The sums over the Fermi surface are at 300 K, without spin–orbit coupling. The plasma frequency is Drude's, unscreened. All electrons are taken to have one mean free path λ, which isn't calculated. Correlations that make electrons heavier are left out."], "values": {"plasma_frequency_eV": 6.92, "rms_fermi_velocity_1e5_m_per_s": 9.52, "resistivity_times_mean_free_path_1e-16_ohm_m2": 10.1, "lowest_plasma_frequency_eV": 6.77, "highest_plasma_frequency_eV": 7.22, "resistivity_times_mean_free_path_along_best_axis_1e-16_ohm_m2": 8.95, "resistivity_times_mean_free_path_along_worst_axis_1e-16_ohm_m2": 10.8}, "structure": {"cell": {"a": 4.731, "c": 6.835}, "sites": [["Y", "1a", 0, 0, 0], ["Mg", "1b", 0, 0, 0.5], ["Mg", "1c", 0.5, 0.5, 0], ["Mg", "1d", 0.5, 0.5, 0.5], ["Au", "4i", 0, 0.5, 0.2682]], "relaxed_in": "r²SCAN", "starting_structure": "a calculated one from the Alexandria database"}, "ground_state": {"method": "r²SCAN", "program": "dft", "energy_above_hull_meV_per_atom": 35, "magnetic_order": "none"}, "notes_on_the_results": {"notes": ["The plasma frequency is 6.77 eV in the ab plane and 7.22 along c, with a root mean square of 6.92. On their own k-mesh, these sums have 0.39 states per eV and atom at the Fermi level.", "The resistivity times λ is 10.8 × 10⁻¹⁶ Ω m² in the ab plane and 8.95 along c, with a harmonic mean of 10.1."]}, "run_times": {"this_property": ["r²SCAN single point with band energies, 2 runs (8 atoms, 294 k-points): 16 s (bands at 60 k-points) and 16 s (bands at 144 k-points) on 4 vCPUs (AMD EPYC).", "r²SCAN single point with band energies, 5 runs (8 atoms, 294 k-points): from 9 s (bands at 320 k-points) to 14 s (bands at 840 k-points) on 16 vCPUs (AMD EPYC), summing to 53 s.", "BoltzTraP2, band interpolation and Boltzmann transport, 4 runs (8 atoms, 6 bands): from 10 s (144 irreducible k-points) to 15 s (840 irreducible k-points) on 4 vCPUs (AMD EPYC), summing to 47 s.", "Together these used 19 vCPU-minutes."]}}